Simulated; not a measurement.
{"formula": "SrCe2PN5", "space_group": "I4/mcm", "property": "orbital make-up of the electronic states", "method": {"name": "r²SCAN, with Löwdin's projections of the states", "program": "our DFT code", "known_error": "In our tests on 61 crystals, our DFT code and VASP agreed within 0.05 eV on a centre and 1 point on a share nine times in ten, but another choice of orbitals often changes a share by 10 to 60% of itself, and typically moves a centre by 0.1 eV, or by 0.3 for an early metal's d and 0.7 for a metal's p."}, "notes": ["Our DFT code projects the states on free atoms' orbitals, made orthogonal by Löwdin's method, and our own script averages over energy, so counts and shares are approximate.", "A shell's centre is the mean energy of the middle 80% of its filled states, over all its element's atoms, and its marks are the means around their 10% and 90% points. Its count includes its share of the bonds, so a formally empty shell has one too.", "What a shell has below the lowest energy that is counted, as in the 2s bands of N, O and F, is left out, so its count can be short.", "Energies are from the valence-band top, and states are counted down to −12 eV. A shell may have gaps between its marks, so its centre is a mean and needn't be a level. Weight in a distant band can pull a mark far out, and the centre too.", "The shares of the highest filled and the lowest empty state are means over any states that are degenerate with them. Those within 0.3 eV can differ, since a flatter band nearby can outweigh that state.", "The rest of the states lies in shells that aren't named, such as most elements' outer s, or in no orbital, as between the atoms. Most metals' empty p shells aren't projected on, so their neighbours' counts and shares take in part of that weight.", "The empty d shell of Sr is projected on for the shares, and not for the counts.", "The d shells of Sr and Ce are wide enough to take in part of the neighbours' states, so their weight in the filled states can be too high.", "These states are calculated without spin–orbit coupling, which would split Ce 4f."], "structure": {"cell": {"a": 6.705, "c": 10.71}, "sites": [["Sr", "4a", 0, 0, 0.25], ["Ce", "8h", 0.1874, 0.6874, 0], ["P", "4b", 0, 0.5, 0.25], ["N", "4c", 0, 0, 0], ["N", "16l", 0.1323, 0.6323, 0.351]], "relaxed_in": "r²SCAN", "starting_structure": "a calculated one from the Alexandria database"}, "values": {"filled_shells": {"Ce 5d": {"electrons_per_atom": 1.6, "centre_eV": -3.27, "lower_mark_eV": -6.1, "upper_mark_eV": -1.4}, "Ce 4f": {"electrons_per_atom": 1.0, "centre_eV": -1.5, "lower_mark_eV": -3.5, "upper_mark_eV": -0.6}, "P 3p": {"electrons_per_atom": 1.1, "centre_eV": -5.26, "lower_mark_eV": -5.7, "upper_mark_eV": -4.4}, "N 2p": {"electrons_per_atom": 4.1, "centre_eV": -2.69, "lower_mark_eV": -5.5, "upper_mark_eV": -0.9}}, "shares_within_0.3_eV_of_the_valence_band_top_percent": {"N 2p": 75, "Ce 4f": 19, "Ce 5d": 3, "Sr 4d": 1, "the rest": 2}, "shares_within_0.3_eV_of_the_conduction_band_bottom_percent": {"Ce 4f": 96, "Ce 5d": 2, "N 2p": 1}, "shares_of_the_highest_filled_state_percent": {"N 2p": 84, "Ce 4f": 15, "the rest": 1}, "shares_of_the_lowest_empty_state_percent": {"Ce 4f": 94, "Ce 5d": 5, "Sr 4d": 1, "the rest": 1}}, "ground_state": {"method": "r²SCAN", "program": "our DFT code", "energy_above_hull_meV_per_atom": 0, "magnetic_order": "none"}, "notes_on_the_results": {"notes": ["The remaining notes are on the crystal's structure and ground state.", "At its size, the gap in r²SCAN is typically 20 to 40% too narrow, by our tests, and can be under half the real one."]}, "run_times": {"this_property": ["Our DFT code, r²SCAN single point with density of states, 2 runs (18 atoms, 6×6×6 k-mesh, 11×11×11 k-mesh for the density of states): 18 to 21 s each on 16 vCPUs (AMD EPYC).", "Of these, the runs added for the analysis of the shells (methods run: r²SCAN) used 5.6 vCPU-minutes.", "Of these, the runs added for the analysis of the band edges (methods run: r²SCAN) used 4.8 vCPU-minutes.", "A calculation may also rest on runs that weren't added for it."]}}